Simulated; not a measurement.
{"property": "hyperfine couplings of a paramagnetic defect, as ESR and ENDOR would see them", "host": "crystalline InGaZnO₄, with Ga and Zn ordered in rows", "formula": "InGaZnO4", "defect": "Ga on a site of Zn next to an interstitial O", "symbol": "Ga_Zn–O_i", "charge": 0, "spin_S": "1/2", "method": "Every coupling is calculated by DFT, and not measured, in the plane-wave PAW program VASP 6.6.1 (a patched build), with the tensors as in Szász, Hornos, Marsman and Gali (Phys. Rev. B 88, 075202). Each is under its method's name: the screened hybrid HSE06; DD-PBE0, an unscreened hybrid with a share of 1/ε∞ = 0.247 of exact exchange (with ε∞ from r²SCAN in our DFT code); the meta-GGA r²SCAN; or the GGA PBEsol. With less exact exchange a trapped carrier tends to spread further. The cell has 168 sites, on r²SCAN's lattice from our DFT code, with the Γ point alone, a cutoff of 405 eV and the PAW files Ga_d_GW, In_d, O and Zn_GW. The starting structure and the spin came from an earlier search over sites, shapes and spins, in r²SCAN and HSE06 in our DFT code. HSE06 relaxed it at that spin, aiming at forces under 0.05 eV/Å. Each method was then made self-consistent at that one structure and spin, from HSE06's orbitals. The contact term includes VASP's perturbative term for the core's polarisation at O, which VASP finds with a GGA's potential in every method. It leaves out the frozen core's polarisation at Ga, In and Zn. The calculation is scalar-relativistic, with no spin–orbit coupling, and so has no g shift and no orbital term. It has no vibrations either. Nuclear spins, moments and abundances are from EasySpin's table, after Stone (IAEA INDC(NDS)-0658 and 0650). For Zn the quadrupole moment is from Stone's later table (INDC(NDS)-0833).", "lab_check": "For nuclei other than transition-metal guests' own, the method passed its check against 73 measured couplings of 45 centres: HSE06's median error in a coupling's size was 7%, with 65 within 30%. DD-PBE0's was 7%, r²SCAN's 10% and PBEsol's 19%. HSE06's median error in 16 measured quadrupole couplings' sizes was 8%, and 58 of 71 centres had the point group of their source's model. Signs weren't checked, and many of the measured values were read from abstracts or from others' tables. Another 8 measured centres have no finished calculation.", "known_error": "In tests in HSE06 on a few centres, the largest coupling of the atom with the most spin changed by up to 7% in a cell twice as large (5 centres, in SiC, AlN, Si₃N₄ and HfO₂), by up to 3% with a higher cutoff and finer grids (9 centres), and by under 1% when relaxed further (10). In the first two of those tests, weaker couplings changed by up to 11% and 6%. All of those were at the Γ point. For five more centres in smaller cells of InGaZnO₄, In₂O₃ and ZnO, three of them at a mean-value point, the higher cutoff and finer grids changed none by over 4%. In narrower gaps the spin reaches further, and the errors are larger: for Se⁺ in Si, in PBEsol, 512 sites on a mesh changed the nearest Si's coupling by about 20%, and a weaker one by over a factor of two. Each PAW file was tested on a few small radicals or free ions, against all-electron X2C in PySCF in the same functional, with the coupling's operator by our own code. Each isotope below has VASP's error in a for the worst test with s-like spin, and for the worst with pure p or d spin, whose a comes from polarisation alone, where there was such a test. Those errors are percentages of the all-electron HSE06 value, and a positive one lies on the side away from zero. With p or d spin, much of r²SCAN's and PBEsol's difference from HSE06 in a is this error in the core's treatment, so b and the atoms' spins compare the functionals more fairly. The field gradients weren't tested in that way. Quadrupole couplings of B, Zn, Ga, Ge and In may be somewhat off. Searching 61 defects again, with three times the random moves, found a lower state at 7 of their 183 stable charges (4%).", "definitions": "Couplings are for H = S·A·I, with the state's whole spin S, and include the sign of the isotope's magnetic moment. The isotropic part a is the contact term. The axial part b is half of the dipolar principal value of largest size, so an axial tensor has a + 2b along its axis and a − b across it. At g = 2, 28.0 MHz splits a line by 1 mT. Vzz is the electric field gradient's principal value of largest size, and η is |Vxx − Vyy|/|Vzz|. In the methods other than HSE06, b and Vzz are from the principal values whose axes lie nearest to HSE06's. An atom's spin is the net spin, in electrons, of all the space that is nearer to it than to any other atom, so a vacancy's is shared among its neighbours. The parts by angular momentum are those within its PAW sphere, which misses much of a diffuse orbital and can take in some of a neighbour's. Places are in Å from the defect's middle. They and the axes are in the Cartesian frame of the primitive cell below. A small v is a vacancy.", "notes": ["In the search this charge was never the lowest, at any Fermi level in the gap, so it would be seen only out of equilibrium, as after light or irradiation."], "structure_in_HSE06": {"in_words": "One Ga lies on a 5-fold site of Zn, with 6 O at 1.88 to 2.33 Å. One O lies between the sites, with 2 Ga at 1.81 to 1.88 Å, 1 O at 2.09 Å and 1 Zn at 2.29 Å. Those two atoms are 1.88 Å apart. Of the host's other atoms, these have drawn apart: Ga–O from 1.89 to 3.08 Å.", "atoms_as_element_x_y_z_spin": ["Ga 0.28 0.89 -0.11 -0.01", "O -0.28 -0.89 0.11 0.55", "Ga -1.41 -2.30 -0.07 -0.01", "O 0.33 2.75 0.17 0.00", "O 1.98 0.08 0.20 0.01", "O -1.55 0.74 0.43 0.39", "O 0.17 0.86 -2.03 0.00", "Zn 1.75 -1.95 -0.05 0.01", "O 0.37 0.93 2.22 0.00", "O 0.19 -3.26 0.20 0.03", "O -1.55 -2.06 2.10 0.00", "Zn -1.46 -0.07 2.39 0.00", "O -1.52 -2.10 -2.00 0.00"]}, "spin_on_all_atoms_by_element": {"HSE06": {"Ga": -0.01, "In": 0.0, "O": 1.0, "Zn": 0.01}, "DD-PBE0": {"Ga": -0.01, "In": 0.0, "O": 1.0, "Zn": 0.01}, "r²SCAN": {"Ga": -0.01, "In": 0.0, "O": 0.99, "Zn": 0.02}, "PBEsol": {"Ga": 0.0, "In": 0.0, "O": 0.97, "Zn": 0.03}}, "isotopes": {"¹⁷O": {"I": "5/2", "γ/2π_MHz/T": -5.774, "Q_barn": -0.0256, "natural_abundance_percent": 0.038, "tests_on_radicals": {"with s-like spin": {"all_electron_a_in_HSE06_MHz": -275, "VASP's_error_percent": {"HSE06": 3, "r²SCAN": 15, "PBEsol": 6}}, "with pure p spin": {"all_electron_a_in_HSE06_MHz": -58.8, "VASP's_error_percent": {"HSE06": 5, "r²SCAN": 69, "PBEsol": 19}}, "VASP's_error_in_b_in_HSE06_percent": 2}}, "⁶⁹Ga": {"I": "3/2", "γ/2π_MHz/T": 10.248, "Q_barn": 0.171, "natural_abundance_percent": 60.108, "tests_on_radicals": {"with s-like spin": {"all_electron_a_in_HSE06_MHz": 1783, "VASP's_error_percent": {"HSE06": -1, "r²SCAN": -3, "PBEsol": 0}}, "with pure p spin": {"all_electron_a_in_HSE06_MHz": -310, "VASP's_error_percent": {"HSE06": 22, "r²SCAN": 31, "PBEsol": 5}}, "VASP's_error_in_b_in_HSE06_percent": -2}}, "⁶⁷Zn": {"I": "5/2", "γ/2π_MHz/T": 2.669, "Q_barn": 0.122, "natural_abundance_percent": 4.1, "tests_on_radicals": {"with s-like spin": {"all_electron_a_in_HSE06_MHz": 577, "VASP's_error_percent": {"HSE06": -2, "r²SCAN": -1, "PBEsol": 0}}, "VASP's_error_in_b_in_HSE06_percent": 3}}, "¹¹⁵In": {"I": "9/2", "γ/2π_MHz/T": 9.386, "Q_barn": 0.77, "natural_abundance_percent": 95.71, "tests_on_radicals": {"with s-like spin": {"all_electron_a_in_HSE06_MHz": 3007, "VASP's_error_percent": {"HSE06": -3, "r²SCAN": 0, "PBEsol": 1}}, "with pure p spin": {"all_electron_a_in_HSE06_MHz": -489, "VASP's_error_percent": {"HSE06": -3, "r²SCAN": 2, "PBEsol": -2}}, "VASP's_error_in_b_in_HSE06_percent": 0}}}, "about_the_shells": "No symmetry was imposed on the runs. The approximate point group has those of the crystal's operations that keep the nearby atoms within 0.07 Å (0.2 Å in a flexible network, if its bonds match), and the main spins and their couplings within 15%, in HSE06 or on a mesh if one was run. Spins and tensors are averaged over it, since the supercell and its k-point often have less symmetry than the defect. Where they split like nuclei by more than that, the group found is too low. A shell is the nuclei of one element that lie about as far from the defect's middle and whose principal values match within about 5% of the largest, by symmetry or by chance. Its values are their mean, and its place, neighbours and axis are those of one of them. Only the defect's own atoms, those with the most spin and the most strongly coupled are given, and none that lies nearly as close to the defect's image in the next cell. The values are for one frozen structure, whose spin can be gathered on fewer atoms than ESR finds. A real centre that hops or tunnels between like distortions shows their average, and one on another of the host's sites may differ.", "approximate_point_group": "C1", "shells": [{"nucleus": "¹⁷O", "count": 1, "role": "the defect's own and the one with the most spin in HSE06", "place_Å": "-0.28 -0.89 0.11", "neighbours": "2 Ga at 1.81 to 1.88 Å", "spin_on_each_atom": {"HSE06": 0.55, "DD-PBE0": 0.55, "r²SCAN": 0.523, "PBEsol": 0.479}, "spin_in_its_sphere_in_HSE06": {"s": 0.011, "p": 0.477}, "isotropic_a_MHz": {"HSE06": -56.5, "DD-PBE0": -55.2, "r²SCAN": -86.6, "PBEsol": -38.8}, "core's_part_of_a_in_HSE06_MHz": 78.1, "axial_b_MHz": {"HSE06": -91.3, "DD-PBE0": -91.4, "r²SCAN": -87.3, "PBEsol": -77.8}, "principal_values_in_HSE06_MHz": [-239, 35.5, 34.1], "axis_of_b_in_HSE06": "0.71 -0.69 -0.14", "quadrupole_coupling_eQVzz/h_MHz": {"HSE06": -9.09, "DD-PBE0": -9.11, "r²SCAN": -8.45, "PBEsol": -7.48}, "η_in_HSE06": 0.93}, {"nucleus": "⁶⁹Ga", "count": 1, "role": "the defect's own", "place_Å": "0.28 0.89 -0.11", "from_the_nearest_atom_with_the_most_spin_Å": 1.88, "neighbours": "5 O at 1.88 to 1.92 Å", "spin_on_each_atom": {"HSE06": -0.009, "DD-PBE0": -0.009, "r²SCAN": -0.008, "PBEsol": -0.004}, "spin_in_its_sphere_in_HSE06": {"s": -0.006, "p": -0.008, "d": 0.002}, "isotropic_a_MHz": {"HSE06": -106, "DD-PBE0": -106, "r²SCAN": -94.5, "PBEsol": -74.2}, "axial_b_MHz": {"HSE06": 2.33, "DD-PBE0": 2.34, "r²SCAN": 2.06, "PBEsol": 1.85}, "principal_values_in_HSE06_MHz": [-110, -106, -101], "quadrupole_coupling_eQVzz/h_MHz": {"HSE06": 24.3, "DD-PBE0": 24.4, "r²SCAN": 23.7, "PBEsol": 23.1}, "η_in_HSE06": 0.69}, {"nucleus": "¹⁷O", "count": 1, "place_Å": "-1.55 0.74 0.43", "from_the_nearest_atom_with_the_most_spin_Å": 2.09, "neighbours": "2 Ga at 1.81 to 1.91 Å and 1 Zn at 2.13 Å", "spin_on_each_atom": {"HSE06": 0.388, "DD-PBE0": 0.388, "r²SCAN": 0.382, "PBEsol": 0.378}, "spin_in_its_sphere_in_HSE06": {"s": 0.013, "p": 0.337}, "isotropic_a_MHz": {"HSE06": -88.4, "DD-PBE0": -87.7, "r²SCAN": -101, "PBEsol": -65.5}, "core's_part_of_a_in_HSE06_MHz": 55.4, "axial_b_MHz": {"HSE06": -64.8, "DD-PBE0": -64.7, "r²SCAN": -63.4, "PBEsol": -60.4}, "principal_values_in_HSE06_MHz": [-218, -23.7, -23.5], "axis_of_b_in_HSE06": "-0.42 0.86 0.28", "quadrupole_coupling_eQVzz/h_MHz": {"HSE06": -4.94, "DD-PBE0": -4.93, "r²SCAN": -4.63, "PBEsol": -4.51}, "η_in_HSE06": 0.72}, {"nucleus": "⁶⁹Ga", "count": 1, "place_Å": "-1.41 -2.30 -0.07", "from_the_nearest_atom_with_the_most_spin_Å": 1.81, "neighbours": "5 O at 1.81 to 2.18 Å", "spin_on_each_atom": {"HSE06": -0.007, "DD-PBE0": -0.007, "r²SCAN": -0.007, "PBEsol": -0.004}, "spin_in_its_sphere_in_HSE06": {"s": -0.004, "p": -0.007, "d": 0.001}, "isotropic_a_MHz": {"HSE06": -71.2, "DD-PBE0": -70.5, "r²SCAN": -71.3, "PBEsol": -62.5}, "axial_b_MHz": {"HSE06": -1.07, "DD-PBE0": -1.06, "r²SCAN": -1.03, "PBEsol": -0.6}, "principal_values_in_HSE06_MHz": [-73.3, -71.1, -69.0], "quadrupole_coupling_eQVzz/h_MHz": {"HSE06": -41.8, "DD-PBE0": -41.9, "r²SCAN": -40.4, "PBEsol": -39.6}, "η_in_HSE06": 0.45}, {"nucleus": "¹⁷O", "count": 1, "place_Å": "0.19 -3.26 0.20", "from_the_nearest_atom_with_the_most_spin_Å": 2.42, "neighbours": "2 Ga at 1.82 to 1.88 Å and 1 Zn at 2.05 Å", "spin_on_each_atom": {"HSE06": 0.032, "DD-PBE0": 0.032, "r²SCAN": 0.037, "PBEsol": 0.042}, "spin_in_its_sphere_in_HSE06": {"s": 0.003, "p": 0.028}, "isotropic_a_MHz": {"HSE06": -23.4, "DD-PBE0": -23.5, "r²SCAN": -25.7, "PBEsol": -24.6}, "core's_part_of_a_in_HSE06_MHz": 4.31, "axial_b_MHz": {"HSE06": -5.73, "DD-PBE0": -5.7, "r²SCAN": -6.52, "PBEsol": -6.92}, "principal_values_in_HSE06_MHz": [-34.9, -17.7, -17.7], "axis_of_b_in_HSE06": "0.10 0.97 -0.21", "quadrupole_coupling_eQVzz/h_MHz": {"HSE06": 4.14, "DD-PBE0": 4.14, "r²SCAN": 4.03, "PBEsol": 4.01}, "η_in_HSE06": 0.11}, {"nucleus": "⁶⁹Ga", "count": 1, "place_Å": "0.19 -5.06 -0.07", "from_the_nearest_atom_with_the_most_spin_Å": 4.21, "neighbours": "5 O at 1.82 to 2.25 Å", "spin_on_each_atom": {"HSE06": 0.003, "DD-PBE0": 0.003, "r²SCAN": 0.004, "PBEsol": 0.004}, "spin_in_its_sphere_in_HSE06": {"s": 0.001, "p": 0.003, "d": 0.001}, "isotropic_a_MHz": {"HSE06": 19.1, "DD-PBE0": 19.4, "r²SCAN": 24.4, "PBEsol": 31.2}, "axial_b_MHz": {"HSE06": 2.29, "DD-PBE0": 2.29, "r²SCAN": 2.64, "PBEsol": 2.99}, "principal_values_in_HSE06_MHz": [23.7, 16.9, 16.8], "axis_of_b_in_HSE06": "-0.03 0.98 0.22", "quadrupole_coupling_eQVzz/h_MHz": {"HSE06": 19.7, "DD-PBE0": 19.8, "r²SCAN": 18.8, "PBEsol": 17.6}, "η_in_HSE06": 0.32}, {"nucleus": "⁶⁷Zn", "count": 1, "place_Å": "1.75 -1.95 -0.05", "from_the_nearest_atom_with_the_most_spin_Å": 2.29, "neighbours": "6 O at 2.00 to 2.29 Å", "spin_on_each_atom": {"HSE06": 0.014, "DD-PBE0": 0.014, "r²SCAN": 0.02, "PBEsol": 0.026}, "spin_in_its_sphere_in_HSE06": {"s": -0.002, "d": 0.014}, "isotropic_a_MHz": {"HSE06": -10.7, "DD-PBE0": -10.6, "r²SCAN": -11.2, "PBEsol": -6.0}, "axial_b_MHz": {"HSE06": 2.13, "DD-PBE0": 2.14, "r²SCAN": 2.75, "PBEsol": 3.15}, "principal_values_in_HSE06_MHz": [-13.9, -11.8, -6.44], "axis_of_b_in_HSE06": "0.88 -0.47 -0.04", "quadrupole_coupling_eQVzz/h_MHz": {"HSE06": -6.93, "DD-PBE0": -6.95, "r²SCAN": -7.79, "PBEsol": -8.34}, "η_in_HSE06": 0.75}, {"nucleus": "¹¹⁵In", "count": 1, "place_Å": "-1.47 -0.15 -3.09", "from_the_nearest_atom_with_the_most_spin_Å": 3.49, "neighbours": "6 O at 2.15 to 2.23 Å", "spin_on_each_atom": {"HSE06": 0.0, "DD-PBE0": 0.0, "r²SCAN": 0.0, "PBEsol": 0.0}, "isotropic_a_MHz": {"HSE06": 2.67, "DD-PBE0": 2.63, "r²SCAN": 2.59, "PBEsol": 2.24}, "axial_b_MHz": {"HSE06": 0.35, "DD-PBE0": 0.35, "r²SCAN": 0.35, "PBEsol": 0.31}, "principal_values_in_HSE06_MHz": [3.37, 2.37, 2.27], "axis_of_b_in_HSE06": "0.22 -0.06 0.97", "quadrupole_coupling_eQVzz/h_MHz": {"HSE06": 147, "DD-PBE0": 147, "r²SCAN": 139, "PBEsol": 142}, "η_in_HSE06": 0.5}], "agreement_between_methods": {"about": "Each is against HSE06. The overlap is 1 − Σ|s − s′|/Σ(|s| + |s′|) over all atoms, and is 1 where their spins are the same. The counts and the mean are over the shells above that have a principal value of 5 MHz or more in HSE06, and the mean is of the changes' sizes, in the principal value whose axis lies nearest to that of HSE06's largest. DD-PBE0 has nearly HSE06's share of exact exchange in this host, so their agreement is little test.", "DD-PBE0": {"overlap_of_the_atoms'_spins": 1.0, "shells_with_the_same_sign_of_a": "7 of 7", "same_strongest_shell": true, "mean_change_in_the_largest_principal_value_percent": 0}, "r²SCAN": {"overlap_of_the_atoms'_spins": 0.97, "shells_with_the_same_sign_of_a": "7 of 7", "same_strongest_shell": true, "mean_change_in_the_largest_principal_value_percent": 10}, "PBEsol": {"overlap_of_the_atoms'_spins": 0.92, "shells_with_the_same_sign_of_a": "7 of 7", "same_strongest_shell": true, "mean_change_in_the_largest_principal_value_percent": 23}}, "host_crystal": {"space_group": "P2/m", "primitive_cell_Å": ["6.6346 0.0248 0.0275", "-1.6479 2.8543 0.0000", "1.6985 0.9806 8.6074"], "supercell_matrix": [[-2, -3, 1], [0, 3, -1], [-1, -3, -1]], "nearest_image_Å": 13.2}, "run_times": ["a rough start in PBEsol or PBEsol+U, an HSE06 relaxation, and the couplings in HSE06 and then in the three other methods, in VASP (169 atoms): 4,664 s on 32 vCPUs (Intel Xeon)."]}